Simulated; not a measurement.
{"formula": "Ca4InSi", "space_group": "C2/c", "property": "orbital make-up of the electronic states", "method": {"name": "r²SCAN, with Löwdin's projections of the states", "program": "our DFT code", "known_error": "In our tests on 61 crystals, our DFT code and VASP agreed within 0.05 eV on a centre and 1 point on a share nine times in ten, but another choice of orbitals often changes a share by 10 to 60% of itself, and typically moves a centre by 0.1 eV, or by 0.3 for an early metal's d and 0.7 for a metal's p."}, "notes": ["Our DFT code projects the states on free atoms' orbitals, made orthogonal by Löwdin's method, and our own script averages over energy, so counts and shares are approximate.", "A shell's centre is the mean energy of the middle 80% of its filled states, over all its element's atoms, and its marks are the means around their 10% and 90% points. Its count includes its share of the bonds, so a formally empty shell has one too.", "Energies are from the Fermi level, and states are counted down to −17 eV. A shell may have gaps between its marks, so its centre is a mean and needn't be a level. Weight in a distant band can pull a mark far out, and the centre too.", "Densities of states are of both spins, and are converged to about 5%, except beside narrow peaks and in dips. Those at the Fermi level are averaged over about 0.1 eV, so beside a steep edge they take in its tail.", "The rest of the states lies in shells that aren't named, such as most elements' outer s, or in no orbital, as between the atoms. Most metals' empty p shells aren't projected on, so their neighbours' counts and shares take in part of that weight.", "The empty d shell of Ca is projected on for the shares, and not for the counts.", "The d shell of Ca is wide enough to take in part of the neighbours' states, so its weight at the Fermi level can be too high.", "These states are calculated without spin–orbit coupling, which would split In 5p."], "values": {"filled_shells": {"In 5s": {"electrons_per_atom": 1.6, "centre_eV": -5.07, "lower_mark_eV": -5.6, "upper_mark_eV": -3.0}, "In 5p": {"electrons_per_atom": 3.8, "centre_eV": -0.86, "lower_mark_eV": -2.2, "upper_mark_eV": -0.2}, "Si 3p": {"electrons_per_atom": 4.0, "centre_eV": -1.67, "lower_mark_eV": -3.3, "upper_mark_eV": -0.6}}, "states_at_the_fermi_level_per_eV_per_atom": 0.17, "mean_states_per_eV_per_atom_in_ranges_from_the_fermi_level": {"−1.5 to 0 eV": 0.75, "−0.3 to 0 eV": 0.65, "0 to 0.3 eV": 0.07, "0 to 1.5 eV": 0.61}, "shares_at_the_fermi_level_percent": {"Ca 3d": 40, "In 5p": 36, "Si 3p": 15, "the rest": 9}, "states_at_the_fermi_level_per_eV_per_atom_of_its_element": {"Ca 3d": 0.1, "In 5s": 0.004, "In 5p": 0.36, "Si 3p": 0.15}}, "structure": {"cell": {"a": 9.171, "b": 13.947, "c": 6.175, "beta": 109.82}, "sites": [["Ca", "8f", 0.1147, 0.1708, 0.0573], ["Ca", "8f", 0.2084, 0.4285, 0.3569], ["In", "4e", 0, 0.6339, 0.25], ["Si", "4e", 0, 0.0021, 0.25]], "relaxed_in": "r²SCAN", "starting_structure": "a calculated one from the Alexandria database"}, "ground_state": {"method": "r²SCAN", "program": "our DFT code", "energy_above_hull_meV_per_atom": 56, "magnetic_order": "none"}, "notes_on_the_results": {"notes": ["Within 1.5 eV of the Fermi level the density of states, per eV and atom and averaged over about 0.1 eV, is highest (1.11) at +1.45 eV. Within 1.5 eV of the Fermi level it is lowest (0.061) at +0.20 eV."]}, "run_times": {"this_property": ["Our DFT code, r²SCAN single point with density of states, 2 runs (12 atoms, 150 k-points, 972-point k-mesh for the density of states): 50 to 52 s each on 16 vCPUs (AMD EPYC).", "Of these, the runs added for the analysis of the shells (methods run: r²SCAN) used 14 vCPU-minutes.", "Of these, the runs added for the analysis of the Fermi level (methods run: r²SCAN) used 13 vCPU-minutes.", "A calculation may also rest on runs that weren't added for it."]}}